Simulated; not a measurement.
{"formula": "La6Ge3N2", "space_group": "I4/mmm", "property": "Bader charges", "method": {"name": "r²SCAN, with Bader's analysis of the density", "program": "our DFT code", "known_error": "In our tests on over 100 crystals, our DFT code's and VASP's mean charges of an element differed by 0.01 e in the median, and by about 0.3 e at most, in perchlorates, where our DFT code's match a calculation with all the electrons."}, "notes": ["Sites are numbered by element in the order of the structure's list, and are given only where an element's atoms differ by 0.05 e or more.", "A Bader charge is not an oxidation state: in a salt it's usually smaller, and in an alloy it also counts how the atoms share the space.", "Our own script averages the atoms' charges, and gives any maximum of the density on a bond between two like atoms of a non-metal or metalloid to those atoms.", "Electrons between the atoms, as in an electride, count as an atom's unless the density has a maximum there."], "caution": "The crystal's structure or ground state is in some doubt; see the notes after the results.", "values": {"mean_charges_e": {"La": 1.56, "Ge": -1.94, "N": -1.77}, "charges_of_unlike_sites_e": {"La1": 1.6, "La2": 1.54}, "mean_basin_volumes_Å3": {"La": 24.0, "Ge": 41.0, "N": 16.5}}, "structure": {"cell": {"a": 4.899, "c": 25.032}, "sites": [["La", "4e", 0, 0, 0.3006], ["La", "8g", 0, 0.5, 0.0841], ["Ge", "2a", 0, 0, 0], ["Ge", "4e", 0, 0, 0.1729], ["N", "4e", 0, 0, 0.3936]], "relaxed_in": "r²SCAN", "starting_structure": "a calculated one from the Alexandria database"}, "ground_state": {"method": "r²SCAN", "program": "our DFT code", "energy_above_hull_meV_per_atom": 38, "magnetic_order": "none"}, "notes_on_the_results": {"notes": ["The remaining notes are on the crystal's structure and ground state.", "The ground state's bands, in r²SCAN, touch or overlap only slightly, and that functional can close a real gap."]}, "run_times": {"this_property": ["Our DFT code, r²SCAN single point with Bader charges (11 atoms, 288 k-points): 30 s on 4 vCPUs (AMD EPYC)."]}}